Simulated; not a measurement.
{"formula": "Ni21Zn2B20", "space_group": "I4/mmm", "property": "relaxed structure and formation energy", "method": {"name": "r²SCAN", "program": "dft", "known_error": "On alloys and other crystals with few anions or none in our tests, it missed measured formation enthalpies by 0.05 eV per atom and volumes by 1.5% on average. Its competing phases and elements may have used any of our builds. Put on one zero, their energies agreed within 0.13 meV per atom in nine of ten, but about one magnetic run in fifty ended in another state."}, "notes": ["A learned potential took the relaxation's first steps, and DFT finished it. No distortion of lower symmetry was looked for, except any that an order of spins or orbitals brings, so the crystal may be unstable against one.", "The hull is built from a list of measured and predicted phases of these elements, in the same method. Most of those were relaxed by a learned potential and then loosely by DFT, which in a few left the potential's cell as it was.", "In our tests the cohesive energies of 22 transition metals missed by 0.4 eV per atom on average, and a compound carries its elements' errors in proportion.", "The states at the Fermi level are averaged over about 0.1 eV.", "A label such as Ni1 counts that element's sites, in the structure's order.", "Our list of phases has no other structure of this formula, so none was compared."], "structure": {"cell": {"a": 7.139, "c": 14.147}, "sites": [["Ni", "2a", 0, 0, 0], ["Ni", "4d", 0, 0.5, 0.25], ["Ni", "4e", 0, 0, 0.3615], ["Ni", "8f", 0.25, 0.25, 0.25], ["Ni", "8j", 0.2403, 0.5, 0], ["Ni", "16n", 0, 0.2997, 0.1007], ["Zn", "4e", 0, 0, 0.1896], ["B", "8h", 0.2017, 0.2017, 0], ["B", "16m", 0.2065, 0.2065, 0.3942], ["B", "16n", 0, 0.3003, 0.3453]], "relaxed_in": "r²SCAN", "before_relaxation": {"source": "a measured one from the Crystallography Open Database", "space_group": "I4/mmm", "cell": {"a": 7.21, "c": 14.284}, "sites": [["Ni", "2a", 0, 0, 0], ["Ni", "4d", 0, 0.5, 0.25], ["Ni", "4e", 0, 0, 0.3622], ["Ni", "8f", 0.25, 0.25, 0.25], ["Ni", "8j", 0.2403, 0.5, 0], ["Ni", "16n", 0, 0.3002, 0.1006], ["Zn", "4e", 0, 0, 0.1903], ["B", "8h", 0.2025, 0.2025, 0], ["B", "16m", 0.2071, 0.2071, 0.3941], ["B", "16n", 0, 0.2984, 0.3453]]}}, "values": {"formation_energy_eV_per_atom": -0.255, "energy_above_hull_meV_per_atom": 0, "cohesive_energy_eV_per_atom": 5.48, "band_gap_eV": 0.0, "states_at_fermi_level_per_eV_per_atom": 0.27, "unenhanced_sommerfeld_coefficient_mJ_per_K2_per_mol_of_atoms": 0.65, "density_g_per_cm3": 7.28, "volume_Å3_per_atom": 8.38, "magnetic_order": "none", "dimensions_of_bonding": 3, "is_polar": false, "nearest_neighbours_Å": {"B–B": 1.76, "Ni–B": 1.96, "Ni–Zn": 2.43}, "neighbours": {"Ni1": "4 B at 2.04 Å, 8 Ni at 2.57 Å and 2 Zn at 2.68 Å", "Ni2": "4 B at 1.96 Å and 8 Ni (4 at 2.52 and 4 at 2.55 Å) [NiB₄ tetrahedron, angles 93 to 118°]", "Ni3": "8 B (4 at 2.14 and 4 at 2.16 Å), 1 Zn at 2.43 Å and 4 Ni at 2.70 Å", "Ni4": "6 B (2 at 2.09 and 4 at 2.27 Å), 2 Ni at 2.52 Å and 2 Zn at 2.66 Å", "Ni5": "8 B (4 at 2.14, 2 at 2.15 and 2 at 2.21 Å) and 8 Ni (2 at 2.62, 4 at 2.65 and 2 at 2.70 Å)", "Ni6": "6 B (2 at 2.10, 2 at 2.14 and 2 at 2.16 Å), 1 Zn at 2.48 Å and 4 Ni (1 at 2.55, 1 at 2.57 and 2 at 2.65 Å)", "Zn": "10 Ni at 2.43 to 2.68 Å", "B1 and B3": "2 B at 1.76 Å (114 to 116° apart) and 7 Ni at 1.96 to 2.27 Å", "B2": "3 B at 1.76 Å and 6 Ni (1 at 2.09, 2 at 2.10 and 3 at 2.14 Å)"}, "lowest_mixture_of_other_formulas": [{"formula": "Ni4B3", "space_group": "Pnma", "share_of_atoms": 0.611, "formation_energy_eV_per_atom": -0.283, "structure_is_from": "the Materials Project"}, {"formula": "Ni3ZnB2", "space_group": "C2/m", "share_of_atoms": 0.279, "formation_energy_eV_per_atom": -0.29, "structure_is_from": "the Materials Project"}, {"formula": "B", "share_of_atoms": 0.111}], "energy_above_that_mixture_meV_per_atom": -1}, "measured": ["Measured at an unlisted temperature: a = 7.210 Å and c = 14.284 Å (Malik et al., Inorganic Chemistry, 2011; COD 4325889). The relaxed volume is 2.9% smaller. In the measured cell, the relaxed fractional coordinates put every atom within 0.02 Å of its measured place.", "Measured: volume 8.63 Å³/atom (293 K, diffraction)."], "notes_on_the_results": {"notes": ["The formation energy is relative to ferromagnetic fcc Ni, hcp Zn and α-rhombohedral B.", "The relaxed crystal is itself among the listed phases, one from the Materials Project, and the Materials Project or the COD lists a sample in its space group.", "No lower state came from starting with parallel spins."]}, "run_times": {"relaxation_and_ground_state": ["The learned potential PET-OMat, first guess at the structure, which DFT may not use (43 atoms): 12 s on 4 vCPUs (AMD EPYC).", "r²SCAN single point (43 atoms, 32 k-points, spin-polarised): 31 s on 4 vCPUs (AMD EPYC).", "r²SCAN single point, 4 runs (43 atoms): from 9 s (5×5×5 k-mesh, light settings) to 16 s (5×5×5 k-mesh, spin-polarised, light settings) on 16 vCPUs (AMD EPYC), summing to 56 s.", "r²SCAN relaxation (43 atoms, 147 k-points, 5 steps): 26 s on 16 vCPUs (AMD EPYC).", "r²SCAN single point with band energies (43 atoms, 147 k-points, bands at 70 k-points): 29 s on 16 vCPUs (AMD EPYC).", "Together these used 32 vCPU-minutes."]}}